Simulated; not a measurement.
{"formula": "Mg3Si4O10(OH)2", "space_group": "P-1", "property": "electronic permittivity and Born charges", "method": {"name": "HSE06 perturbation theory, with the ions held, on the structure from r²SCAN+rVV10", "program": "dft", "known_error": "In our tests of HSE06 on 19 crystals without moments, the electronic permittivity was typically 2% from the measured one, and at worst 35% too low, but no tested crystal was molecular or hydrogen-bonded."}, "notes": ["The indices and the reflectance, at normal incidence, hold well below the gap and above the vibrations, and the polarisability is by Clausius and Mossotti's relation. A single permittivity is a mean over directions, and the single index and the reflectance follow from the mean electronic permittivity. The principal indices are listed lowest first, and the birefringence is their spread.", "Tensors have x along a and y in the plane of a and b, and a Born tensor is that of the atom at its site's listed position, with a row for each direction of the field. An element's sites are numbered in the structure's order.", "The structure's stability wasn't tested in HSE06.", "The remaining notes are on the crystal's structure and ground state.", "The gap in r²SCAN+rVV10 is typically 20 to 30% too narrow, by our tests."], "structure": {"cell": {"a": 5.274, "b": 5.273, "c": 9.343, "alpha": 84.03, "beta": 79.78, "gamma": 60.15}, "sites": [["Mg", "1a", 0, 0, 0], ["Mg", "2i", 0.3334, 0.3334, 0.9998], ["H", "2i", 0.0649, 0.3403, 0.7808], ["Si", "2i", 0.2464, 0.9888, 0.2952], ["Si", "2i", 0.4206, 0.6781, 0.7048], ["O", "2i", 0.0335, 0.3379, 0.8854], ["O", "2i", 0.1044, 0.8795, 0.6466], ["O", "2i", 0.2987, 0.9958, 0.1188], ["O", "2i", 0.3689, 0.6717, 0.8812], ["O", "2i", 0.3633, 0.1849, 0.3555], ["O", "2i", 0.4282, 0.6532, 0.3535]], "relaxed_in": "r²SCAN+rVV10", "starting_structure": "a measured one from the Crystallography Open Database"}, "values": {"electronic_permittivity": 2.46, "refractive_index": 1.57, "principal_refractive_indices": [1.539, 1.581, 1.582], "birefringence": 0.043, "reflectance_below_the_gap": 0.049, "electronic_polarisability_Å3_per_formula_unit": 17.3, "electronic_permittivity_tensor": [[2.5, 0, 0], [0, 2.5, 0], [0, 0, 2.37]], "born_charges_e": [{"site": "Mg1", "mean": 1.98, "tensor": [[2.04, -0.02, 0.03], [-0.02, 2.02, 0.05], [0.06, 0.11, 1.87]]}, {"site": "Mg2", "mean": 1.98, "tensor": [[2.03, 0.01, -0.01], [0.01, 2.04, -0.03], [-0.03, -0.06, 1.86]]}, {"site": "H", "mean": 0.39, "tensor": [[0.47, 0, 0], [0, 0.47, 0], [0, 0.01, 0.21]]}, {"site": "Si1", "mean": 3.26, "tensor": [[3.47, 0.09, -0.01], [-0.11, 3.44, -0.02], [-0.04, -0.04, 2.87]]}, {"site": "Si2", "mean": 3.26, "tensor": [[3.44, -0.1, 0.02], [0.11, 3.48, -0.01], [0.05, 0.02, 2.87]]}, {"site": "O1", "mean": -1.35, "tensor": [[-1.48, 0, 0], [0, -1.48, 0], [0.01, 0.01, -1.07]]}, {"site": "O2", "mean": -1.72, "tensor": [[-2.37, 0.74, 0.02], [0.75, -1.51, 0.03], [0.03, 0.03, -1.29]]}, {"site": "O3", "mean": -1.69, "tensor": [[-1.57, -0.01, 0], [0.02, -1.56, 0], [0.02, -0.01, -1.94]]}, {"site": "O4", "mean": -1.69, "tensor": [[-1.56, 0.01, 0], [-0.02, -1.57, 0.01], [-0.02, 0, -1.94]]}, {"site": "O5", "mean": -1.7, "tensor": [[-2.37, -0.74, 0], [-0.74, -1.52, 0], [0, 0, -1.21]]}, {"site": "O6", "mean": -1.72, "tensor": [[-1.08, 0.01, -0.03], [0, -2.8, 0], [-0.04, -0.01, -1.29]]}]}, "measured": ["Measured: refractive index 1.57 (talc, at 589 nm, mean index).", "Measured: refractive index 1.59 (talc, at 589 nm, mineral, anisotropic).", "Measured: size of the birefringence 0.05 (talc, at 589 nm, gamma minus alpha).", "Measured: size of the birefringence 0.05 (talc, approximate value)."], "ground_state": {"method": "r²SCAN+rVV10", "program": "dft", "energy_above_hull_meV_per_atom": 0, "magnetic_order": "none"}, "notes_on_the_results": {"notes": ["Light that passes straight through the layers has indices of 1.581 and 1.582, which differ by 0.001."]}, "run_times": {"this_property": ["HSE06 single point (21 atoms, 18 k-points): 9 s on 16 vCPUs (Intel Xeon).", "HSE06 DFPT permittivity and Born charges with their ground state (21 atoms, 18 k-points, further k-points of its own for the field's response): 58 s on 16 vCPUs (Intel Xeon).", "Together these used 18 vCPU-minutes."]}}